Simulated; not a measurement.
{"reaction": "[Hf(C₂H₅NO₂)(OH)₂(H₂O)₃]²⁺ ⇌ [Hf(C₂H₄NO₂)(OH)₂(H₂O)₃]⁺ + H⁺", "what": "Loss of a proton from Hf(IV) with 1 × glycinate, at a net charge of +2", "ligand": {"name": "glycinate", "as_a_neutral_molecule": "C₂H₅NO₂", "SMILES_without_its_movable_protons,_and_with_its_donors_numbered": "[NH2:1]CC([O-:2])=[O:3]"}, "about": "An equilibrium in water at 25 °C and infinite dilution, of the sort that decides what wet etches, cleans and polishes dissolve and keep in solution. A complex here has one central atom, and is given in its lowest form found, with whatever number of bound waters that has. Ions and ligands are crossed to fill series, so many of these species would really precipitate, polymerise or react further, or form too slowly to be seen, and none of that is considered.", "series": ["Loss of a proton from M(IV) with 1 × glycinate, at a net charge of +2", "Loss of a proton from Hf(IV) with 1 × L, at a net charge of +2", "Loss of a proton from Hf(IV) with n × glycinate, at a net charge of +2", "Loss of a proton from Hf(IV) with 1 × glycinate, at a net charge of q"], "method": {"solvent": "There are two models of the water, both inside a continuum. The fuller one gives each solute 12 explicit outer waters, beyond any that are bound to its centre. The other has no outer waters. The continuum has no hydrogen bonds, and hydrates small or highly charged ions too weakly, so without outer waters a reaction that neutralises charge is often too favourable by many powers of ten.", "structures": "The learned potential OrbMol-v2, with a cheap continuum and corrections from DFT, searched the number of bound waters, the donors, the protons' places, the shape and the conformation. The lowest forms were then relaxed in B3LYP-D4 by PySCF, in C-PCM water with SMD's radii, with def2-SVP on H to F, def2-TZVP on heavier atoms (less the main groups' f functions), and diffuse functions on N, chalcogens and halogens. They were ranked by their free energy in ωB97M-V, the main method, less 8 kJ/mol for each bound water, which is our estimate of its gain from outer waters. The lowest was given outer waters, as were any close second and any likely form with one or two more bound waters, which may last only among outer ones. The lowest of those was then taken, by that method and the potential's vibrations, or by DFT's own where those were in doubt. It's used in every method. The model with no outer waters uses the form from which that cluster was begun, which needn't be its own lowest. Except under its clusters, a species is described below as it is with no outer waters.", "outer_waters": "The learned potential searched about 250 arrangements of the outer waters on that form, and B3LYP-D4 relaxed the whole of the likeliest cluster in which the solute keeps its protons and ligands. Its vibrations are from one-sided differences of DFT's forces, less the potential's estimate of their anharmonic error. A solute X has the chemical potential of X(H₂O)₁₂, less that of (H₂O)₁₂ at a twelfth of the liquid's concentration. One minimum so stands for the liquid's many arrangements. Bound waters may come off as it relaxes, which leaves more than 12 outer ones, and those further ones are subtracted at water's own chemical potential. The solute's conformation isn't searched again among the waters, so it may keep an inner hydrogen bond that they would really open. A free ligand, or an ion with only water's ligands, usually has the mean of two or three independent searches. Any CCSD(T) value with outer waters is ωB97M-V's, plus what CCSD(T) changes in the reaction without them, in which each proton is for this counted as H₃O⁺ less H₂O. There is none if a species has another form among the waters.", "free_energies": "All methods share the terms for nuclear motion: a rigid rotor with B3LYP-D4's unscaled harmonic vibrations, from differences of its forces, with Grimme's free-rotor entropy for modes under about 100 cm⁻¹. Small imaginary wavenumbers, which waters' nearly free turns often give, count as real. The terms include the spin's multiplicity and the symmetry number, which for a complex and its clusters is that of its donors on the nearest ideal polyhedron, halved if it's chiral and its ligand isn't. A linear complex has the whole molecule's, if that is larger. Other forms, conformers and orbital degeneracy aren't counted. Solutes are at 1 mol/L, and water is the pure liquid.", "stand_ins": "So it searched again, with a closed-shell element standing in for the centre, for the outer waters of [Hf(C₂H₅NO₂)(OH)₂(H₂O)₃]²⁺, and for the outer waters of [Hf(C₂H₄NO₂)(OH)₂(H₂O)₃]⁺. DFT relaxed both results with the real element, and the second was taken if it was clearly lower or a new form.", "energies": "Final energies are single points by PySCF, in the def2-TZVPD basis with density fitting, in SMD's continuum of water at 25 °C, with SMD18's radii for Br and I and at least 2 Å for each metal. Elements past Kr have def2's scalar-relativistic core potentials, and there is no other relativity, no spin–orbit coupling and no counterpoise correction. The second continuum is C-PCM, with 1.2 times the van der Waals radii (1.32 Å for H, and at least 2.4 Å for metals) and no surface tensions. The values in a vacuum are on the same structures. There most ions with two or more negative charges don't bind their last electrons, which only the basis holds in. CCSD(T) is a composite estimate of its basis limit in a vacuum, with ωB97M-V's solvation energy added: Hartree–Fock in quadruple zeta, MP2's correlation extrapolated from triple and quadruple zeta (both by PySCF), and Psi4's DLPNO-CCSD(T) less its local MP2 in triple zeta, with its normal cut-offs, but for a tight one on pairs and looser ones on triples. The bases are jun-cc-pV(n+d)Z for H, B to F and Al to Cl, cc-pwCVnZ for the d block, and aug-cc-pwCVnZ less its highest diffuse shell for the heavier p block, with core potentials from Cu on. The d block's outer cores and the heavier p block's d shells are correlated, and other cores are frozen. On 14 small reactions of ours, the local approximation was 0.014 eV (0.6% of their mean size) from canonical CCSD(T) on average, and at most 0.04 eV (3%), and bound every complex a little too weakly.", "water": "With outer waters, a water molecule's chemical potential is the step from (H₂O)₁₂ to (H₂O)₁₃, by the means of about 16 searches of each. Without them, it's that of one molecule in the continuum, at 55.34 mol/L.", "protons": "With outer waters, the proton's chemical potential is calculated, as the step from (H₂O)₁₂ to H⁺(H₂O)₁₂. Without them it isn't calculated: its hydration free energy is −1112.5 kJ/mol, which Tissandier and colleagues derived from measurements (as given by Kelly, Cramer and Truhlar, J. Phys. Chem. B 111, 408).", "properties": "Charges, spins and Wiberg's bond orders are of ωB97M-V's orbitals in SMD, in intrinsic atomic orbitals that are built on the free atoms' Hartree–Fock orbitals. The frontier levels are that calculation's too, where the lowest empty one is often a diffuse state, and the dipole is about the centre of mass.", "tests": "Of 464 species that were searched again with twice the starts, 13 came out over 14 kJ/mol lower with outer waters, which is 2.5 powers of ten in a constant, and 13 as much higher. The largest fall was 25 kJ/mol. Of 925 searches of outer waters on ions that had several, 1 ended over 25 kJ/mol above their middle one, or the lower of two. Such a stray is left out, but wouldn't be noticed in a complex with a ligand, which nearly always has only one. In 189 reactions with no outer waters, ωB97M-V/def2-QZVPPD was 2.9 kJ/mol from the main method on average (4.2% of their free energies' mean size). In 189 reactions with no outer waters, ωB97M-V by Psi4 was 0.9 kJ/mol from the main method on average (1.3% of their free energies' mean size).", "runs": "The runs below include those on rival forms, whose warnings needn't apply to the forms that are used."}, "results": [{"model": "with 12 outer waters", "equation": "[Hf(C₂H₅NO₂)(OH)₂(H₂O)₃]²⁺ ⇌ [Hf(C₂H₄NO₂)(OH)₂(H₂O)₃]⁺ + H⁺", "known_error": "Against 183 pKa values of complexes and oxoacids that were measured, or follow from measured constants, ωB97M-V's values with 12 outer waters were 1.6 powers of ten off on average (26% of their mean size), with a mean error of −0.3. The other methods' average misses were: PBE0-D3(BJ) 2.2, r²SCAN-D4 2.6, CCSD(T) 2.1 (on 81). Between like-charged cases that differ only in the ion or the ligand, the 1548 changes were off by 55% of their measured mean size, and 90% of the 1221 of a power of ten or more had the right sign. Within one oxidation state, the 563 changes were off by 80% of their measured mean size, and 85% of the 362 of a power of ten or more had the right sign. The check of ωB97M-V, whose marks were 2 powers of ten, 50% and 85%, was missed. For the 27 with this case's charges, the mean error was −0.4, with a standard deviation of 1.6. Too few have this ion or this ligand to give an error for those.", "scatter": "Independent searches of one solute's outer waters scatter by about 6 kJ/mol, which here is a standard deviation of about 1.4 in the value.", "pKa": {"ωB97M-V": 4.5, "PBE0-D3(BJ)": 3.2, "r²SCAN-D4": 3.3, "CCSD(T)": 4.6}, "agreement": "The 4 methods agree in sign, and span 1.4, or 31% of ωB97M-V's value. They share the structures and the model of the water, whose errors aren't in that spread."}, {"model": "with no outer waters", "equation": "[Hf(C₂H₅NO₂)(OH)₂(H₂O)₃]²⁺ ⇌ [Hf(C₂H₄NO₂)(OH)₂(H₂O)₃]⁺ + H⁺", "known_error": "Against 184 pKa values of complexes and oxoacids that were measured, or follow from measured constants, ωB97M-V's values with no outer waters were 3.7 powers of ten off on average (61% of their mean size), with a mean error of −1.6. The other methods' average misses were: PBE0-D3(BJ) 3.7, r²SCAN-D4 3.6, LC-ωPBE-D3(BJ) 3.8, CCSD(T) 4.3 (on 98). Between like-charged cases that differ only in the ion or the ligand, the 1583 changes were off by 91% of their measured mean size, and 87% of the 1256 of a power of ten or more had the right sign. Within one oxidation state, the 564 changes were off by 118% of their measured mean size, and 85% of the 363 of a power of ten or more had the right sign. The check of ωB97M-V, whose marks were 2 powers of ten, 50% and 85%, was missed. For the 27 with this case's charges, the mean error was −3.1, with a standard deviation of 2.6. Too few have this ion or this ligand to give an error for those.", "pKa": {"ωB97M-V": -0.8, "PBE0-D3(BJ)": 1.2, "r²SCAN-D4": 1.3, "LC-ωPBE-D3(BJ)": 1.7, "CCSD(T)": 1.0}, "agreement": "The 5 methods differ in sign, and span 2.5. They share the structures and the model of the water, whose errors aren't in that spread.", "in_another_continuum": {"ωB97M-V in C-PCM": -3.0}}], "free_energy's_parts_kJ_per_mol": {"ωB97M-V energy in a vacuum": 680.0, "ωB97M-V SMD solvation": 471.4, "the protons' cited hydration": -1112.5, "B3LYP-D4 nuclear motion, with spin and symmetry": -43.5, "total with no outer waters": -4.6, "ωB97M-V change to the model with outer waters": 30.2, "total with 12 outer waters": 25.6}, "species": [{"species": "[Hf(C₂H₅NO₂)(OH)₂(H₂O)₃]²⁺", "spin": "singlet", "coordination_number": 7, "shape": "distorted pentagonal bipyramidal", "opposite_each_other": ["H₂O and H₂O", "H₂O and OH", "OH and carboxyl O of C₂H₅NO₂"], "bonds_to_the_centre": [{"donor": "carboxyl O of C₂H₅NO₂", "B3LYP-D4_lengths_Å": [2.32, 2.346], "ωB97M-V_bond_orders": [0.32, 0.3]}, {"donor": "OH", "B3LYP-D4_lengths_Å": [1.93, 2.002], "ωB97M-V_bond_orders": [1.05, 0.86]}, {"donor": "H₂O", "B3LYP-D4_lengths_Å": [2.238, 2.246, 2.282], "ωB97M-V_bond_orders": [0.39, 0.38, 0.32]}], "ωB97M-V_charges_e": {"Hf": 1.73, "C₂H₅NO₂": 0.42, "OH, on average": -0.4, "H₂O, on average": 0.22}, "the_ligands'_movable_protons_are_on": {"amine N": 1}, "most_positive_proton": {"on": "O", "ωB97M-V_charge_e": 0.449, "B3LYP-D4_bond_length_Å": 0.971}, "ωB97M-V_levels_eV": {"highest filled": -11.155, "lowest empty": 0.456}, "ωB97M-V_dipole_D": 21.15, "ωB97M-V_SMD_solvation_energy_kJ_per_mol": -893.6, "CCSD_T1_diagnostic": 0.0148, "B3LYP-D4_zero_point_energy_kJ_per_mol": 472.8, "symmetry_number": 1, "searched": {"relaxations by the learned potential": 352, "constitutions ranked by DFT": 64, "forms that DFT began to relax": 14}, "other_forms": [{"form": "[Hf(C₂H₅NO₂)(OH)₂(H₂O)₃]²⁺", "spin": "singlet", "shape": "octahedral", "donors": {"carboxyl O of C₂H₅NO₂": 1, "H₂O": 3, "OH": 2}, "the_ligands'_movable_protons_are_on": {"amine N": 1}, "free_energy_above_it_with_no_outer_waters_kJ_per_mol": {"ωB97M-V": -2.2, "PBE0-D3(BJ)": -11.7, "r²SCAN-D4": -5.8, "LC-ωPBE-D3(BJ)": -6.5}}, {"form": "[Hf(C₂H₅NO₂)(OH)₂(H₂O)₄]²⁺", "spin": "singlet", "shape": "capped trigonal prismatic", "donors": {"carboxyl O of C₂H₅NO₂": 1, "H₂O": 4, "OH": 2}, "the_ligands'_movable_protons_are_on": {"amine N": 1}, "free_energy_above_it_with_no_outer_waters_kJ_per_mol": {"ωB97M-V": 16.4, "PBE0-D3(BJ)": 12.1, "r²SCAN-D4": 12.1, "LC-ωPBE-D3(BJ)": 18.5}}, {"form": "[Hf(C₂H₅NO₂)(OH)₂(H₂O)₅]²⁺", "spin": "singlet", "shape": "dodecahedral", "donors": {"carboxyl O of C₂H₅NO₂": 1, "OH": 2, "H₂O": 5}, "the_ligands'_movable_protons_are_on": {"amine N": 1}, "free_energy_above_it_with_no_outer_waters_kJ_per_mol": {"ωB97M-V": 25.9, "PBE0-D3(BJ)": 29.7, "r²SCAN-D4": 22.4, "LC-ωPBE-D3(BJ)": 35.8}}], "B3LYP-D4_harmonic_wavenumbers_cm⁻¹": "34i 40 50 56 93 104 107 115 132 138 158 166 169 179 181 192 210 214 225 232 237 261 263 269 320 330 345 359 405 523 529 556 572 586 595 645 703 892 936 1050 1105 1111 1332 1368 1407 1493 1528 1550 1554 1565 1576 1581 1585 3106 3171 3406 3484 3486 3742 3745 3746 3819 3828 3831 3833 3910", "B3LYP-D4_atoms_Å": "Hf 0.000 0.000 0.000; N 0.854 4.784 -0.968; C 0.407 4.177 0.309; C 0.295 2.678 0.205; O 0.520 2.079 -0.888; O -0.032 2.003 1.219; H 0.200 4.583 -1.739; H 1.781 4.440 -1.255; H -0.572 4.596 0.578; H 1.127 4.437 1.097; O -1.898 0.137 -0.325; O 0.198 -1.991 -0.062; O 0.518 -0.235 -2.173; O 2.242 0.153 0.399; O -0.140 -0.463 2.185; H 1.038 -2.468 -0.105; H 2.724 -0.627 0.720; H 0.006 0.204 2.875; H 0.933 0.481 -2.683; H -2.832 0.274 -0.505; H 0.920 5.808 -0.878; H 0.144 -1.325 2.530; H 2.829 0.607 -0.228; H 0.870 -1.077 -2.503", "forms_compared_with_outer_waters": {"about": "Each is from its own search, and as DFT left it. Their free energies are by ωB97M-V and the learned potential's vibrations, and are unsure by about 10 kJ/mol. ", "forms": [{"form": "[Hf(C₂H₅NO₂)(OH)₂(H₂O)₃]²⁺", "spin": "singlet", "shape": "pentagonal bipyramidal", "donors": {"carboxyl O of C₂H₅NO₂": 2, "OH": 2, "H₂O": 3}, "the_ligands'_movable_protons_are_on": {"amine N": 1}, "free_energy_kJ_per_mol": 0}, {"form": "[Hf(C₂H₅NO₂)(OH)₂(H₂O)₄]²⁺", "spin": "singlet", "shape": "capped octahedral", "donors": {"carboxyl O of C₂H₅NO₂": 1, "H₂O": 4, "OH": 2}, "the_ligands'_movable_protons_are_on": {"amine N": 1}, "free_energy_kJ_per_mol": 16}, {"form": "[Hf(C₂H₅NO₂)(OH)₂(H₂O)₃]²⁺", "spin": "singlet", "shape": "octahedral", "donors": {"carboxyl O of C₂H₅NO₂": 1, "H₂O": 3, "OH": 2}, "the_ligands'_movable_protons_are_on": {"amine N": 1}, "free_energy_kJ_per_mol": 20}, {"form": "[Hf(C₂H₅NO₂)(OH)₂(H₂O)₅]²⁺", "spin": "singlet", "shape": "dodecahedral", "donors": {"carboxyl O of C₂H₅NO₂": 1, "H₂O": 5, "OH": 2}, "the_ligands'_movable_protons_are_on": {"amine N": 1}, "free_energy_kJ_per_mol": 23}]}, "its_clusters_with_outer_waters": [{"hydrogen_bonds_given_to_the_outer_waters": 9, "hydrogen_bonds_taken_from_them": 3, "ωB97M-V_charge_on_them_e": 0.52, "B3LYP-D4_bonds_to_the_centre_Å": {"carboxyl O of C₂H₅NO₂": [2.26, 2.373], "OH": [2.018, 2.038], "H₂O": [2.202, 2.217, 2.24]}, "ωB97M-V_chemical_potential_less_that_with_no_outer_waters_kJ_per_mol": -59.6}], "the_first_cluster's_B3LYP-D4_atoms_Å": "Hf 0.000 0.000 0.000; N 0.972 4.655 -1.080; C 0.386 4.171 0.186; C 0.195 2.677 0.160; O 0.649 2.006 -0.814; O -0.391 2.068 1.096; H 0.334 4.457 -1.884; H 1.866 4.177 -1.309; H -0.580 4.664 0.358; H 1.053 4.424 1.023; O -1.857 0.288 -0.736; O 0.039 -2.037 -0.044; O 0.854 -0.351 -2.016; O 2.091 0.165 0.787; O -0.500 -0.470 2.092; H 0.295 -2.509 -0.848; H 2.423 -0.622 1.303; H -0.280 0.171 2.840; H 0.953 0.434 -2.619; H -2.333 -0.403 -1.218; H 1.144 5.684 -1.034; H -0.284 -1.378 2.414; H 2.831 0.436 0.148; H 1.704 -0.872 -2.093; O 3.996 0.781 -0.872; H 3.862 0.033 -1.494; H 3.750 1.596 -1.372; O 1.374 7.450 -0.856; H 1.026 7.954 -1.609; H 2.308 7.706 -0.804; O 1.186 1.773 -3.672; H 1.260 1.580 -4.619; H 0.457 2.439 -3.581; O 3.741 -3.311 -0.213; H 3.477 -2.892 0.640; H 3.216 -4.123 -0.267; O 2.913 -2.021 2.085; H 3.476 -1.948 2.872; H 2.083 -2.475 2.370; O 0.412 -3.010 2.371; H 0.000 -3.841 2.651; H 0.241 -2.904 1.393; O -2.644 2.731 -1.583; H -2.392 1.819 -1.277; H -3.519 2.635 -1.986; O 3.162 3.053 -2.219; H 2.530 2.628 -2.848; H 3.827 3.490 -2.773; O 0.136 1.180 4.039; H 0.392 0.692 4.836; H 0.975 1.581 3.694; O 3.215 -1.551 -2.182; H 3.491 -1.927 -3.030; H 3.401 -2.245 -1.491; O 2.340 2.173 2.771; H 3.193 2.027 3.207; H 2.305 1.507 2.049; O -0.693 3.684 -3.165; H -1.072 4.211 -3.884; H -1.465 3.329 -2.643"}, {"species": "[Hf(C₂H₄NO₂)(OH)₂(H₂O)₃]⁺", "spin": "singlet", "coordination_number": 7, "shape": "pentagonal bipyramidal", "opposite_each_other": ["OH and OH"], "bonds_to_the_centre": [{"donor": "carboxyl O of C₂H₄NO₂", "B3LYP-D4_lengths_Å": [2.145], "ωB97M-V_bond_orders": [0.53]}, {"donor": "amine N of C₂H₄NO₂", "B3LYP-D4_lengths_Å": [2.353], "ωB97M-V_bond_orders": [0.39]}, {"donor": "OH", "B3LYP-D4_lengths_Å": [1.995, 1.999], "ωB97M-V_bond_orders": [0.86, 0.85]}, {"donor": "H₂O", "B3LYP-D4_lengths_Å": [2.263, 2.317, 2.331], "ωB97M-V_bond_orders": [0.38, 0.33, 0.32]}], "ωB97M-V_charges_e": {"Hf": 1.7, "C₂H₄NO₂": -0.4, "OH, on average": -0.46, "H₂O, on average": 0.2}, "most_positive_proton": {"on": "O", "ωB97M-V_charge_e": 0.444, "B3LYP-D4_bond_length_Å": 0.971}, "ωB97M-V_levels_eV": {"highest filled": -10.429, "lowest empty": 0.473}, "ωB97M-V_dipole_D": 19.86, "ωB97M-V_SMD_solvation_energy_kJ_per_mol": -422.2, "CCSD_T1_diagnostic": 0.0147, "B3LYP-D4_zero_point_energy_kJ_per_mol": 441.4, "symmetry_number": 1, "searched": {"relaxations by the learned potential": 176, "constitutions ranked by DFT": 32, "forms that DFT began to relax": 9}, "other_forms": [{"form": "[Hf(C₂H₅NO₂)(OH)₃(H₂O)₂]⁺", "spin": "singlet", "shape": "octahedral", "donors": {"carboxyl O of C₂H₅NO₂": 1, "OH": 3, "H₂O": 2}, "the_ligands'_movable_protons_are_on": {"amine N": 1}, "free_energy_above_it_with_no_outer_waters_kJ_per_mol": {"ωB97M-V": 4.3, "PBE0-D3(BJ)": -3.3, "r²SCAN-D4": -2.7, "LC-ωPBE-D3(BJ)": 0.6}}, {"form": "[Hf(C₂H₅NO₂)(OH)₃(H₂O)]⁺", "spin": "singlet", "shape": "octahedral", "donors": {"carboxyl O of C₂H₅NO₂": 2, "OH": 3, "H₂O": 1}, "the_ligands'_movable_protons_are_on": {"amine N": 1}, "free_energy_above_it_with_no_outer_waters_kJ_per_mol": {"ωB97M-V": 5.8, "PBE0-D3(BJ)": 1.0, "r²SCAN-D4": 1.0, "LC-ωPBE-D3(BJ)": 2.4}}], "B3LYP-D4_harmonic_wavenumbers_cm⁻¹": "48 72 83 92 96 120 126 130 136 150 166 182 200 202 243 249 272 274 281 288 289 295 309 327 355 388 420 430 508 528 570 585 588 591 595 612 726 932 946 1074 1094 1163 1314 1334 1379 1426 1536 1573 1574 1584 1677 3076 3136 3479 3550 3742 3742 3745 3818 3819 3826 3867 3871", "B3LYP-D4_atoms_Å": "Hf 0.000 0.000 0.000; N 1.774 0.887 -1.265; C 1.357 1.392 -2.582; C 0.074 0.699 -3.019; O -0.558 0.079 -2.069; O -0.325 0.762 -4.181; H 2.260 1.614 -0.735; H 2.451 0.126 -1.377; H 1.129 2.467 -2.505; H 2.133 1.268 -3.351; O 0.835 -1.816 -0.005; O -2.128 -0.740 -0.214; O 1.766 0.405 1.444; O -0.516 1.851 0.534; O -0.836 -0.605 2.091; H 1.631 1.124 2.084; H 1.452 -2.339 0.521; H -0.347 2.512 1.215; H -0.360 -1.325 2.537; H -2.430 -1.054 -1.082; H 2.061 -0.363 1.960; H -2.511 -1.319 0.465; H -0.904 0.116 2.739", "forms_compared_with_outer_waters": {"about": "Each is from its own search, and as DFT left it. Their free energies are by ωB97M-V and the learned potential's vibrations, and are unsure by about 10 kJ/mol. ", "forms": [{"form": "[Hf(C₂H₄NO₂)(OH)₂(H₂O)₃]⁺", "spin": "singlet", "shape": "pentagonal bipyramidal", "donors": {"amine N of C₂H₄NO₂": 1, "carboxyl O of C₂H₄NO₂": 1, "OH": 2, "H₂O": 3}, "free_energy_kJ_per_mol": 0}, {"form": "[Hf(C₂H₄NO₂)(OH)₂(H₂O)₄]⁺", "spin": "singlet", "shape": "dodecahedral", "donors": {"amine N of C₂H₄NO₂": 1, "carboxyl O of C₂H₄NO₂": 1, "OH": 2, "H₂O": 4}, "free_energy_kJ_per_mol": 19}, {"form": "[Hf(C₂H₅NO₂)(OH)₃(H₂O)₂]⁺", "spin": "singlet", "shape": "octahedral", "donors": {"carboxyl O of C₂H₅NO₂": 1, "OH": 3, "H₂O": 2}, "the_ligands'_movable_protons_are_on": {"amine N": 1}, "free_energy_kJ_per_mol": 34}]}, "its_clusters_with_outer_waters": [{"hydrogen_bonds_given_to_the_outer_waters": 6, "hydrogen_bonds_taken_from_them": 4, "ωB97M-V_charge_on_them_e": 0.22, "B3LYP-D4_bonds_to_the_centre_Å": {"carboxyl O of C₂H₄NO₂": [2.155], "amine N of C₂H₄NO₂": [2.376], "OH": [2.022, 2.084], "H₂O": [2.226, 2.248, 2.255]}, "ωB97M-V_chemical_potential_less_that_with_no_outer_waters_kJ_per_mol": -36.5}], "the_first_cluster's_B3LYP-D4_atoms_Å": "Hf 0.000 0.000 0.000; N 1.648 1.267 -1.151; C 1.268 1.650 -2.518; C 0.169 0.729 -3.020; O -0.418 0.027 -2.114; O -0.142 0.694 -4.219; H 1.892 2.094 -0.602; H 2.484 0.678 -1.165; H 0.853 2.669 -2.513; H 2.117 1.638 -3.216; O 1.296 -1.628 -0.104; O -1.626 -1.461 -0.417; O 1.545 0.647 1.499; O -0.946 1.765 0.278; O -0.944 -0.570 1.967; H 1.421 1.488 1.993; H 2.189 -1.613 0.268; H -1.567 2.052 0.979; H -0.671 -1.445 2.358; H -1.581 -2.043 -1.254; H 1.792 -0.047 2.178; H -1.930 -2.019 0.315; H -0.849 0.096 2.699; O -1.423 -2.940 -2.539; H -0.438 -2.985 -2.614; H -1.701 -2.377 -3.303; O 1.440 2.798 3.246; H 1.098 3.697 3.512; H 2.278 2.688 3.721; O -0.747 1.289 3.904; H 0.095 1.798 3.798; H -0.802 1.033 4.837; O 0.438 5.202 3.924; H -0.009 5.183 4.785; H -0.289 5.283 3.252; O 0.387 -4.074 0.622; H -0.417 -4.270 0.118; H 0.698 -3.193 0.281; O -1.362 5.201 1.883; H -1.883 4.392 2.085; H -0.663 4.871 1.273; O 2.197 -1.260 3.233; H 1.433 -1.883 3.258; H 2.306 -0.951 4.145; O 1.328 -2.799 -2.571; H 1.789 -3.645 -2.470; H 1.386 -2.366 -1.680; O 0.678 3.930 0.434; H 1.216 3.706 1.211; H 0.089 3.137 0.324; O -2.097 -1.232 -4.604; H -1.404 -0.531 -4.518; H -1.983 -1.595 -5.496; O -0.034 -2.873 2.982; H 0.057 -3.460 2.184; H -0.512 -3.378 3.656; O -2.529 2.718 2.395; H -2.018 2.219 3.076; H -3.458 2.473 2.519"}], "run_times": ["a search by a learned potential (OrbMol-v2, with a cheap continuum), with single points and forces by B3LYP-D4 in C-PCM water in PySCF, 3 runs (29 to 33 atoms): 1,083 to 1,430 s each on 8 vCPUs (AMD EPYC).", "relaxation of the likeliest forms by B3LYP-D4 in C-PCM water, in PySCF, 2 runs (29 to 30 atoms): 733 to 1,050 s each on 16 vCPUs (AMD EPYC, Intel Xeon).", "relaxation of the likeliest forms by B3LYP-D4 in C-PCM water, in PySCF (27 atoms): 807 s on 8 vCPUs (Intel Xeon).", "a search by a learned potential (OrbMol-v2, with a cheap continuum), with single points by B3LYP-D4 in C-PCM water in PySCF (3 atoms): 18 s on 8 vCPUs (AMD EPYC).", "relaxation of the likeliest forms by B3LYP-D4 in C-PCM water, in PySCF (3 atoms): 17 s on 4 vCPUs (AMD EPYC).", "vibrations by B3LYP-D4 in C-PCM water, in PySCF (3 atoms): 5 s on 4 vCPUs (AMD EPYC).", "def2-TZVPD single points in PySCF, in four functionals in SMD water, and in ωB97M-V also in C-PCM and a vacuum, 9 runs (3 to 27 atoms): 11 to 1,266 s each on 4 vCPUs (AMD EPYC).", "def2-TZVPD single points in PySCF, in four functionals in SMD water, and in ωB97M-V also in C-PCM and a vacuum (30 atoms): 949 s on 8 vCPUs (Intel Xeon).", "vibrations by B3LYP-D4 in C-PCM water, in PySCF, 7 runs (20 to 30 atoms): 420 to 1,163 s each on 16 vCPUs (AMD EPYC, Intel Xeon).", "a search for forms with more bound waters by a learned potential (OrbMol-v2, with a cheap continuum), with single points by B3LYP-D4 in C-PCM water in PySCF, 2 runs (26 to 30 atoms): 69 to 162 s each on 8 vCPUs (Intel Xeon).", "a search of outer waters by a learned potential (OrbMol-v2, with a cheap continuum), 8 runs (59 to 66 atoms): 1,092 to 1,852 s each on 32 vCPUs (AMD EPYC, Intel Xeon).", "relaxation with outer waters by B3LYP-D4 in C-PCM water, in PySCF, 8 runs (59 to 60 atoms): 820 to 3,475 s each on 16 vCPUs (AMD EPYC, Intel Xeon).", "a search of outer waters by a learned potential (OrbMol-v2, with a cheap continuum), with a closed-shell stand-in for the centre, 8 runs (59 to 66 atoms): 1,092 to 2,759 s each on 32 vCPUs (AMD EPYC, Intel Xeon).", "def2-TZVPD single points in PySCF, in three functionals in SMD water, 8 runs (59 to 66 atoms): 917 to 1,553 s each on 32 vCPUs (AMD EPYC, Intel Xeon).", "relaxation with outer waters by B3LYP-D4 in C-PCM water, in PySCF, 8 runs (62 to 66 atoms): 656 to 2,623 s each on 32 vCPUs (AMD EPYC, Intel Xeon).", "vibrations with outer waters by B3LYP-D4 in C-PCM water, in PySCF, 6 runs (59 to 60 atoms): 1,651 to 2,597 s each on 32 vCPUs (AMD EPYC, Intel Xeon)."]}